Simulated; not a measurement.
{"formula": "TlHg3F7", "space_group": "C2/m", "property": "electric field gradients and quadrupole couplings", "method": {"name": "r²SCAN", "program": "dft", "known_error": "These runs use's own PAW data, which differ from the ground state's."}, "notes": ["The gradients are for atoms at rest. Vzz is the tensor's principal value of largest size. A coupling is the size of eQVzz/h, for the isotope's tabulated quadrupole moment Q (Stone, IAEA, INDC(NDS)-0833, 2021). A site's number counts its element's sites in the structure's order.", "Spin–orbit coupling is left out, which can move the gradients at and beside Tl and Hg. In our tests it moved some heavy elements' by next to nothing, and Bi's in Bi₂Se₃ by over half.", "The remaining notes are on the crystal's structure and ground state.", "Without spin–orbit coupling, the gap in r²SCAN of a halide of Tl or Pb is typically about 10% too narrow."], "caution": "Some of these results are doubtful; see the notes after them.", "values": {"sites": {"Tl": {"Vzz_1e21_V_per_m2": 14.3, "asymmetry": 0.77}, "Hg1": {"Vzz_1e21_V_per_m2": 19.6, "asymmetry": 0.32, "Vzz_axis": "at 68° to its shortest bond (to F)", "isotope": "201Hg", "quadrupole_coupling_size_MHz": 183, "highest_NQR_line_MHz": 93.2}, "Hg2": {"Vzz_1e21_V_per_m2": 9.49, "asymmetry": 0.82, "Vzz_axis": "at 90° to its shortest bond (to F)", "isotope": "201Hg", "quadrupole_coupling_size_MHz": 88.8, "highest_NQR_line_MHz": 49.2}, "F1": {"Vzz_1e21_V_per_m2": 14.9, "asymmetry": 0.24}, "F2": {"Vzz_1e21_V_per_m2": -4.1, "asymmetry": 0.55}, "F3": {"Vzz_1e21_V_per_m2": -5.92, "asymmetry": 0.42}}}, "structure": {"cell": {"a": 7.613, "b": 8.373, "c": 6.202, "beta": 115}, "sites": [["Tl", "2a", 0, 0, 0], ["Hg", "2b", 0, 0.5, 0], ["Hg", "4h", 0, 0.2667, 0.5], ["F", "2c", 0, 0, 0.5], ["F", "4i", 0.3731, 0, 0.2712], ["F", "8j", 0.1608, 0.2859, 0.2449]], "relaxed_in": "r²SCAN", "starting_structure": "a calculated one from the Alexandria database"}, "ground_state": {"method": "r²SCAN", "program": "dft", "energy_above_hull_meV_per_atom": 36, "magnetic_order": "none"}, "notes_on_the_results": {"notes": ["We haven't compared a gradient at Tl, Hg1 and Hg2 with measurement, so the known error doesn't cover it.", "Where the asymmetry is near 1, Vzz's sign and axis say little."]}, "run_times": {"this_property": ["r²SCAN single point with electric field gradients (11 atoms, 245 k-points): 10 s on 4 vCPUs (Intel Xeon)."]}}